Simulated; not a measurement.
{"formula": "Ca7NbSi4O17F", "space_group": "Pc", "property": "point defect", "of": {"defect": "Li on Ca's site", "site": ["Ca", "2a", 0, 0.1197, 0]}, "method": {"name": "r²SCAN supercell at one k-point, searched from several starting structures in PBEsol, corrected for its size, and set against HSE06's band edges", "program": "VASP 6.6.1, with our DFT code for the band edges and the permittivity, and pydefect 0.10.1 for the correction", "known_error": "Twenty-four acceptors' levels were 0.26 eV from measured ones on average, and mostly too deep; formation energies were 0.5 eV off for Schottky and Frenkel pairs, nearly all in halides, and a like calculation of neutral oxygen vacancies was 0.8 eV off."}, "notes": ["Charges from +1 to −1 were calculated, in a supercell of 120 atoms whose images lie 10.9 Å apart. There, at one mean-value k-point, away from Γ, VASP relaxed eleven defect structures with PBEsol, and then, with r²SCAN, the best at each charge that the defect held. A relaxation stops, often at its first step in the second functional, once it is predicted to gain under 4 meV more in the first or 8 meV in the second, and that gain is counted. One that runs out of steps may have up to 50 meV left. The size correction (after Kumagai and Oba) uses a static permittivity of 9.5 to 13.3 by axis. Of three sites it is on the one that is lowest at a charge of −1, by 0.05 and 0.33 eV in PBEsol. Its other charges were started only there, and on another site its levels may differ. Of the seven sites that Ca has, only three were calculated.", "Only the nearest neighbours are listed, so longer bonds may be left out.", "The remaining notes are on the crystal's structure and ground state.", "In a wide-gap oxide of Ti, V, Nb, Ta, Mo or W, the gap in r²SCAN is typically 0 to 15% below the measured edge of absorption, by our tests."], "caution": "Some of these results are doubtful; see the notes after them.", "structure": {"cell": {"a": 7.382, "b": 10.436, "c": 10.824, "beta": 109.7}, "sites": [["Ca", "2a", 0, 0.1197, 0], ["Ca", "2a", 0.1358, 0.3345, 0.7345], ["Ca", "2a", 0.2054, 0.1479, 0.3773], ["Ca", "2a", 0.3299, 0.3643, 0.152], ["Ca", "2a", 0.5132, 0.1294, 0.9783], ["Ca", "2a", 0.647, 0.3466, 0.7478], ["Ca", "2a", 0.7135, 0.1677, 0.3908], ["Nb", "2a", 0.8258, 0.3603, 0.1271], ["Si", "2a", 0.0321, 0.4321, 0.4495], ["Si", "2a", 0.3347, 0.0535, 0.6924], ["Si", "2a", 0.4492, 0.4458, 0.4323], ["Si", "2a", 0.8959, 0.0581, 0.7018], ["O", "2a", 0.0158, 0.2805, 0.4687], ["O", "2a", 0.0565, 0.2629, 0.1862], ["O", "2a", 0.1131, 0.0306, 0.6942], ["O", "2a", 0.2602, 0.4733, 0.4776], ["O", "2a", 0.3155, 0.002, 0.5481], ["O", "2a", 0.3912, 0.2021, 0.727], ["O", "2a", 0.4181, 0.4694, 0.8011], ["O", "2a", 0.4561, 0.0348, 0.3138], ["O", "2a", 0.4541, 0.2974, 0.3941], ["O", "2a", 0.6244, 0.4877, 0.5627], ["O", "2a", 0.6418, 0.271, 0.1788], ["O", "2a", 0.7518, 0.2797, 0.9635], ["O", "2a", 0.7622, 0.0058, 0.5608], ["O", "2a", 0.8745, 0.2091, 0.7253], ["O", "2a", 0.9067, 0.4871, 0.3052], ["O", "2a", 0.9031, 0.0236, 0.3302], ["O", "2a", 1.0053, 0.4953, 0.0756], ["F", "2a", 0.233, 0.2528, 0.9564]], "relaxed_in": "r²SCAN", "starting_structure": "a measured one from the Crystallography Open Database"}, "values": {"stable_charges": null, "transition_levels": null, "formation_energy_with_fermi_level_at_valence_band_top_eV": null, "formation_energy_with_fermi_level_in_mid_gap_eV": null}, "ground_state": {"method": "r²SCAN", "program": "our DFT code", "energy_above_hull_meV_per_atom": 0, "magnetic_order": "none"}, "notes_on_the_results": {"notes": ["The band edges are HSE06's, by our DFT code, 5.6 eV apart. Aligned by the mean electrostatic potential, HSE06's valence-band top lies 0.78 eV below r²SCAN's, and its conduction-band bottom 0.45 eV above r²SCAN's, whose gap is 4.36 eV with the supercell's settings. Unless it is said below, a deep level stays put while those edges move, so its depth changes by that edge's shift.", "The defect's levels aren't settled, since at a charge of +1 the whole cell rearranged. Started from the same rearrangement, the perfect supercell gains nothing that matters in PBEsol, so the rearrangement is the defect's own, and reaches too far for this cell.", "The study goes on without counting those runs of the defect, so none of the numbers below is settled. As the Fermi level rises through the gap, the defect's charge goes from 0 to −1. (0/−1) lies 1.54 eV above the valence-band top and 4.05 eV below the conduction-band bottom: its hole traps itself on a single O (one with 2 Ca and 1 Si neighbours). That comes from the closed shell's own orbital, counted from the band edge, which avoids the self-interaction that spreads such a carrier. This level moves with that edge, so HSE06's shift is no part of its depth.", "At a charge of −1, it has 4 O at 1.94 to 2.35 Å, where Ca had 6 O at 2.29 to 2.55 Å and 1 F at 2.38 Å (of which 2 O are now 2.79 to 3.15 Å away and 1 F is now 3.04 Å away), and lies 0.5 Å off the site. At a charge of 0 the defect has the trapped hole. 80% of its orbital is on one O, with 6% on another O nearby. The first O's bond to Si, of 1.59 Å, lengthens by 0.08 Å, and its 2 bonds to Ca, of 2.25 Å, lengthen by 0.15 Å.", "Formation energy, not settled: 0.37 eV with the Fermi level in mid-gap (1.63 eV at the valence-band top and −2.43 eV at the conduction-band bottom), under the conditions of growth that favour the defect most, with chemical potentials, counted from the elements at 0 K, of −3.04 eV for Li and −6.07 eV for Ca, in equilibrium with O₂ gas at 1000 K and 1 bar, solid CaSiO₃ from the Materials Project, solid Li₂SiO₃ from the Materials Project, solid CaF₂ from the Materials Project and solid CaNb₂O₆ from the Materials Project. Where the energy is below zero, the defect would form until it had moved the Fermi level.", "At a charge of 0 the defect can capture an electron from the conduction-band bottom, which frees 4.05 eV. Its luminescence isn't settled, since its levels aren't, so these numbers are only for information. The atoms then move, by 2.4 amu^½ Å in mass-weighted distance, and give 1.34 eV to phonons, so the emission peaks at 2.72 eV. Of that relaxation, 0.39 eV is the correction for the cell's size, mostly for the ions' polarisation beyond it. The motion and its forces are only those within the cell. By the forces that set off that motion, the phonons' mean energy is 75 meV, and so the Huang–Rhys factor is 18. That makes the band 0.75 eV wide at half its height in the cold, and 0.79 eV at 300 K. The two states' parabolas cross 1.4 eV up, which is the classical barrier to capture without light. Any error in HSE06's gap passes into these energies.", "At a charge of +1 at least one starting structure didn't settle, or rearranged the whole cell, and is left out.", "These further numbers aren't settled. A state at a charge of +1 isn't counted, since the whole cell rearranged. If it is counted, then by r²SCAN's own states, at +1, 0 and −1, without the trapped one, (+1/−1) lies 0.27 eV above the valence-band top."]}, "run_times": {"this_property": ["Our DFT code, r²SCAN single point (60 atoms, 20 k-points): 20 s on 16 vCPUs (AMD EPYC).", "Our DFT code, HSE06 single point with band energies (60 atoms, 6 k-points, bands at 3 k-points): 11 min on 16 vCPUs (AMD EPYC).", "Our DFT code, r²SCAN single point with band energies (60 atoms, 36 k-points, bands at 4 k-points): 36 s on 16 vCPUs (AMD EPYC).", "Our DFT code, r²SCAN DFPT Γ-point phonons, permittivity and Born charges with their ground state (60 atoms, 20 k-points, further k-points of its own for the field's response): 9.6 min on 16 vCPUs (AMD EPYC).", "pydefect, finite-size charge corrections, 22 runs: 2 to 4 s each on 4 vCPUs, summing to 56 s.", "Its runs, timed or not, include those on the perfect crystal, and any on an element, but not those behind its hull of competing phases."]}}